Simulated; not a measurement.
{"material": "amorphous SiO₂/largely crystalline HfO₂ with an oxide layer of 50% In and 50% U", "family": "dipole layers between amorphous silica and largely crystalline hafnia", "design": {"dopant": "U", "codopant": "In", "share": 50}, "added_cations_1e14_per_cm2": {"In": 3.63, "U": 3.63}, "method": "Learned potentials made this structure. NEP89 quenched the two films, and PET-MAD relaxed them, and then, with every mass set to 25 u, melted the middle of the stack at 5000 K, held it at 3200 K for 4.5 ps, cooled it to 1400 K in 9 ps and then to 100 K, and relaxed it. r²SCAN at 500 eV (PAW, Γ point, dipole correction) then relaxed it for up to 12 steps, towards 0.12 eV/Å. Atoms tagged 0 stayed where the potentials put them, and those tagged 2 moved as one body. The undoped stacks' and crystalline oxides' values were calculated beforehand in the DFT code, with the same PAW files. A threshold shift is the vacuum step of a blank, which is the same stack with a layer of HfO₂, less this stack's.", "check_against_measurements": "This method missed its check: for six elements, differences between mean shifts were 0.32 V off, where 0.25 was allowed and predicting no change gives 0.44. That supports a large change's direction, and not its size. The other quantities are unchecked. No measured shift was compared for In. No measured shift was compared for U.", "limits": "There is no silicon channel, gate metal or fixed charge, and the layer was put at the interface by hand. The potentials have no explicit long-range electrostatics. PET-MAD's energies favour large dipoles more than r²SCAN's do, so it probably exaggerates differences between layers. The slab's free faces can set its gap. The melt's height is fixed by an assumed volume for each oxide, which the added thickness mostly repeats.", "note": "This is one small glass. Its step scatters from glass to glass by 0.6 to 1.2 V, depending on the layer, so only the mean of many is a prediction. A state's shares are as the DFT code divides it among the atoms, and another division would give other shares.", "zero_of_the_shifts": "The blank only adds HfO₂ to HfO₂, which should shift nothing, yet its vacuum step lies 0.26 ± 0.05 V from that of the stack with no layer, for an unknown cause. So the zero of these shifts is unsure by about that much, and those from the blank were mostly more negative than the measured ones. This layer's mean shift is negative from the blank and positive from the stack with no layer, so the calculation doesn't show which way it moves a threshold.", "threshold_shift_of_all_cells_V": {"mean": -0.14, "standard_error": 0.062, "cells": 125, "mean_from_the_stack_with_no_layer": 0.115}, "r2SCAN": {"vacuum_step_hafnia_less_silica_eV": -0.967, "slab_gap_eV": 1.066, "highest_filled_state_shares": {"O": 0.93, "Si": 0.0, "Hf": 0.05, "In": 0.01, "U": 0.0}, "lowest_empty_state_shares": {"O": 0.08, "Si": 0.0, "Hf": 0.0, "In": 0.0, "U": 0.92}, "threshold_shift_V": -0.553, "largest_force_left_eV_per_angstrom": 0.093, "dopants": {"In": {"effective_coordination_number": 4.66, "oxygen_bond_angstrom": 2.118, "share_of_its_oxygens_on_Si": 0.47, "share_of_its_oxygens_on_Hf": 0.41}, "U": {"effective_coordination_number": 4.41, "oxygen_bond_angstrom": 2.027, "share_of_its_oxygens_on_Si": 0.52, "share_of_its_oxygens_on_Hf": 0.33}}, "Si_O_Si_bridges": 39, "oxygens_on_one_Si": 19, "O_O_bonds": 0}, "structure_from_the_learned_potentials": {"cell_angstrom": [10.5, 10.5, 30.0], "elements": "O Si O Si O O O Si O O Si Si O O Si Si O Si O Si O O O O O O Si O O Si Si O Si O O O O O O O O O Si O Si Si Si Si O O O O O O O O Si Si O O O O Si Si O O Si O O O O Si O O Hf O Hf O O O O O O O Hf Hf O Hf O O O O O O O O O O O Hf O Hf O O O Hf Hf O Hf O Hf O O O O Hf O O O O O Hf Hf Hf O Hf O Hf O O O O O Hf Hf O Hf Hf Hf O Hf O Hf O In O O In O O In U O O O O U O O U O O O O In O U O O O", "tags": "10011010111001110001011000111001110010000001100101111000100010110011111012112111111111122212211122222221211122212221212122211111222121122221112211111111111111111111111111", "positions_angstrom": [[4.268, 0.956, 11.682], [8.084, 5.656, 6.758], [2.458, 1.23, 7.954], [0.514, 1.087, 12.198], [2.232, 5.091, 11.807], [4.621, 7.228, 5.663], [2.429, 3.248, 9.97], [8.967, 0.831, 7.342], [0.09, 6.458, 13.296], [3.896, 5.682, 9.908], [3.302, 4.398, 10.716], [7.81, 8.662, 6.959], [7.625, 8.585, 8.592], [7.962, 6.704, 10.79], [2.738, 6.69, 12.121], [6.609, 9.222, 9.695], [8.011, 5.58, 8.386], [2.859, 3.557, 5.925], [8.404, 7.239, 6.431], [0.882, 7.326, 14.565], [5.014, 1.647, 7.4], [1.595, 0.432, 13.239], [0.653, 2.668, 12.316], [6.356, 9.006, 6.327], [0.539, 3.223, 8.122], [4.599, 8.04, 8.126], [5.252, 2.201, 11.427], [9.534, 4.705, 10.688], [4.334, 6.51, 12.268], [5.016, 5.669, 6.077], [3.93, 6.607, 8.552], [5.678, 8.128, 10.451], [1.255, 7.399, 9.399], [8.19, 5.628, 18.826], [9.648, 1.973, 6.393], [4.716, 5.544, 7.655], [9.679, 9.235, 10.8], [10.43, 6.488, 9.11], [6.643, 5.344, 5.993], [5.637, 10.237, 8.916], [2.336, 6.854, 8.31], [2.965, 3.714, 7.536], [6.07, 1.26, 8.547], [6.235, 2.394, 12.73], [5.997, 6.534, 17.231], [10.417, 3.417, 6.604], [4.815, 8.59, 6.597], [1.303, 10.26, 14.735], [9.85, 0.458, 8.636], [8.18, 8.809, 13.019], [7.035, 6.559, 13.746], [0.918, 0.675, 10.686], [1.978, 7.427, 10.881], [3.967, 4.629, 5.33], [7.546, 1.38, 7.9], [0.984, 8.976, 9.202], [8.65, 9.835, 11.891], [3.644, 0.997, 6.812], [3.87, 9.921, 6.382], [9.304, 4.615, 6.373], [4.498, 3.651, 11.432], [1.226, 3.705, 5.621], [8.951, 5.911, 9.736], [5.822, 2.514, 14.317], [8.76, 9.914, 6.554], [3.258, 1.998, 5.565], [0.087, 10.12, 9.787], [0.528, 0.822, 15.634], [5.969, 2.108, 9.94], [2.305, 7.301, 13.534], [0.466, 8.922, 14.416], [2.073, 2.758, 8.488], [1.442, 9.265, 17.339], [3.218, 9.047, 22.848], [8.755, 3.628, 19.18], [8.381, 7.608, 20.995], [1.465, 7.932, 23.134], [10.457, 4.404, 20.111], [3.2, 10.089, 19.162], [2.48, 4.954, 19.901], [1.966, 4.517, 14.553], [3.227, 7.673, 18.774], [4.86, 2.525, 20.928], [5.055, 5.269, 20.219], [3.192, 1.096, 20.532], [3.354, 6.539, 20.498], [4.998, 0.033, 20.86], [10.216, 0.019, 24.237], [8.464, 4.117, 24.663], [4.963, 4.116, 24.67], [1.982, 6.963, 15.855], [8.467, 1.311, 24.612], [1.468, 9.371, 24.66], [5.312, 2.043, 17.481], [0.031, 7.22, 18.889], [5.347, 8.788, 13.206], [10.215, 9.047, 22.847], [8.464, 9.369, 24.663], [4.965, 6.56, 24.613], [3.217, 5.267, 24.239], [10.212, 1.27, 22.652], [3.218, 0.016, 24.239], [1.462, 6.561, 24.606], [8.557, 2.036, 20.825], [1.461, 1.312, 24.609], [10.454, 1.069, 20.588], [9.918, 6.271, 20.58], [8.243, 4.917, 21.029], [6.716, 0.017, 24.239], [3.218, 3.797, 22.848], [8.464, 2.681, 23.137], [10.098, 10.082, 19.186], [6.712, 3.798, 22.849], [3.217, 1.27, 22.657], [4.966, 9.368, 24.666], [1.413, 3.724, 18.794], [6.71, 6.521, 22.657], [4.653, 6.951, 16.282], [6.713, 9.048, 22.847], [1.491, 2.374, 21.026], [10.215, 6.519, 22.652], [8.464, 7.932, 23.136], [6.714, 5.266, 24.241], [5.047, 9.193, 19.296], [5.047, 7.781, 20.971], [1.316, 8.902, 19.324], [0.085, 2.123, 18.846], [6.548, 1.386, 20.498], [1.468, 4.119, 24.662], [3.217, 6.52, 22.655], [4.969, 1.311, 24.615], [4.918, 9.541, 17.186], [8.467, 6.558, 24.607], [4.797, 3.708, 18.914], [3.187, 8.544, 16.768], [10.216, 3.795, 22.847], [4.965, 7.93, 23.138], [1.467, 2.681, 23.135], [10.216, 5.267, 24.236], [1.474, 7.506, 20.981], [6.849, 6.292, 20.451], [5.566, 4.973, 17.458], [4.964, 2.68, 23.139], [6.714, 1.272, 22.655], [4.09, 10.4, 13.412], [8.27, 1.745, 17.655], [9.941, 7.082, 15.529], [10.022, 0.648, 17.365], [9.064, 4.057, 13.711], [7.753, 9.925, 16.009], [9.512, 6.214, 17.305], [6.536, 0.812, 16.756], [3.119, 2.465, 18.985], [9.458, 0.622, 12.496], [5.041, 1.126, 14.754], [10.226, 4.29, 17.614], [10.432, 4.558, 12.638], [6.08, 7.363, 18.653], [2.871, 4.412, 17.292], [3.439, 5.148, 15.53], [2.855, 9.794, 15.076], [6.635, 0.013, 18.987], [7.323, 10.047, 10.932], [1.484, 10.301, 20.897], [8.179, 8.075, 14.976], [7.405, 6.826, 16.468], [6.349, 7.365, 12.207], [4.848, 3.829, 14.653], [6.714, 3.111, 19.348], [7.069, 2.369, 15.32]]}, "structure_after_r2SCAN": {"cell_angstrom": [10.5, 10.5, 30.0], "elements": "O Si O Si O O O Si O O Si Si O O Si Si O Si O Si O O O O O O Si O O Si Si O Si O O O O O O O O O Si O Si Si Si Si O O O O O O O O Si Si O O O O Si Si O O Si O O O O Si O O Hf O Hf O O O O O O O Hf Hf O Hf O O O O O O O O O O O Hf O Hf O O O Hf Hf O Hf O Hf O O O O Hf O O O O O Hf Hf Hf O Hf O Hf O O O O O Hf Hf O Hf Hf Hf O Hf O Hf O In O O In O O In U O O O O U O O U O O O O In O U O O O", "tags": "10011010111001110001011000111001110010000001100101111000100010110011111012112111111111122212211122222221211122212221212122211111222121122221112211111111111111111111111111", "positions_angstrom": [[4.22, 0.931, 11.657], [8.084, 5.656, 6.758], [2.458, 1.23, 7.954], [0.465, 0.986, 12.226], [2.202, 5.079, 11.725], [4.621, 7.228, 5.663], [2.439, 3.219, 9.972], [8.967, 0.831, 7.342], [0.057, 6.421, 13.178], [3.911, 5.663, 9.897], [3.317, 4.377, 10.691], [7.81, 8.662, 6.959], [7.625, 8.585, 8.592], [7.977, 6.708, 10.769], [2.717, 6.665, 12.092], [6.588, 9.2, 9.683], [8.011, 5.58, 8.386], [2.859, 3.557, 5.925], [8.404, 7.239, 6.431], [0.823, 7.218, 14.508], [5.014, 1.647, 7.4], [1.569, 0.299, 13.217], [0.595, 2.568, 12.396], [6.356, 9.006, 6.327], [0.539, 3.223, 8.122], [4.599, 8.04, 8.126], [5.225, 2.16, 11.421], [9.544, 4.688, 10.689], [4.304, 6.448, 12.279], [5.016, 5.669, 6.077], [3.93, 6.607, 8.552], [5.649, 8.077, 10.403], [1.252, 7.402, 9.388], [8.035, 5.227, 18.586], [9.648, 1.973, 6.393], [4.716, 5.544, 7.655], [9.646, 9.19, 10.775], [10.43, 6.488, 9.11], [6.643, 5.344, 5.993], [5.637, 10.237, 8.916], [2.336, 6.854, 8.31], [2.965, 3.714, 7.536], [6.07, 1.26, 8.547], [6.208, 2.315, 12.729], [5.847, 6.272, 17.043], [10.417, 3.417, 6.604], [4.815, 8.59, 6.597], [1.264, 10.131, 14.722], [9.85, 0.458, 8.636], [8.156, 8.683, 13.006], [6.956, 6.443, 13.665], [0.867, 0.648, 10.703], [1.992, 7.43, 10.86], [3.967, 4.629, 5.33], [7.546, 1.38, 7.9], [0.984, 8.976, 9.202], [8.623, 9.736, 11.894], [3.644, 0.997, 6.812], [3.87, 9.921, 6.382], [9.304, 4.615, 6.373], [4.496, 3.625, 11.437], [1.226, 3.705, 5.621], [8.964, 5.896, 9.73], [5.744, 2.392, 14.302], [8.76, 9.914, 6.554], [3.258, 1.998, 5.565], [0.057, 10.097, 9.782], [0.479, 0.701, 15.594], [5.965, 2.093, 9.947], [2.257, 7.273, 13.494], [0.401, 8.807, 14.392], [2.073, 2.758, 8.488], [1.288, 9.008, 17.125], [3.095, 8.683, 22.599], [8.651, 3.278, 19.002], [8.285, 7.247, 20.746], [1.342, 7.569, 22.885], [10.496, 4.133, 19.825], [3.198, 9.671, 18.784], [2.716, 4.497, 19.345], [1.898, 4.523, 14.273], [3.083, 7.272, 18.516], [4.663, 2.195, 20.668], [4.994, 4.952, 20.175], [3.058, 0.692, 20.245], [3.276, 6.17, 20.237], [4.896, -0.259, 20.616], [10.093, -0.344, 23.988], [8.342, 3.754, 24.414], [4.841, 3.753, 24.421], [1.925, 6.768, 15.771], [8.344, 0.948, 24.363], [1.345, 9.008, 24.412], [5.234, 1.729, 17.52], [-0.128, 6.876, 18.607], [5.358, 8.766, 13.129], [10.092, 8.684, 22.598], [8.341, 9.006, 24.414], [4.842, 6.196, 24.364], [3.094, 4.903, 23.99], [10.09, 0.906, 22.403], [3.095, -0.347, 23.99], [1.34, 6.198, 24.357], [8.458, 1.702, 20.6], [1.339, 0.949, 24.36], [10.333, 0.672, 20.357], [9.867, 5.94, 20.355], [8.247, 4.561, 20.832], [6.593, -0.346, 23.99], [3.095, 3.434, 22.599], [8.341, 2.318, 22.888], [9.903, 9.684, 18.987], [6.589, 3.435, 22.6], [3.094, 0.907, 22.408], [4.843, 9.005, 24.417], [1.278, 3.303, 18.478], [6.587, 6.157, 22.408], [4.589, 6.847, 16.072], [6.59, 8.685, 22.598], [1.374, 1.973, 20.776], [10.092, 6.156, 22.404], [8.341, 7.569, 22.888], [6.591, 4.903, 23.992], [5.061, 8.878, 19.138], [4.847, 7.484, 20.729], [1.118, 8.486, 19.044], [-0.043, 1.726, 18.628], [6.448, 1.137, 20.267], [1.345, 3.756, 24.414], [3.094, 6.157, 22.406], [4.846, 0.948, 24.366], [5.025, 9.332, 16.992], [8.344, 6.195, 24.358], [4.561, 3.407, 18.861], [3.168, 8.445, 16.726], [10.094, 3.432, 22.598], [4.843, 7.567, 22.889], [1.344, 2.318, 22.886], [10.094, 4.904, 23.987], [1.346, 7.051, 20.701], [6.814, 5.872, 20.251], [5.144, 4.779, 17.261], [4.842, 2.317, 22.89], [6.591, 0.909, 22.406], [4.008, 10.311, 13.346], [8.106, 1.542, 17.618], [9.889, 6.895, 15.445], [9.779, 0.218, 17.154], [9.187, 4.083, 13.778], [7.99, 9.737, 16.037], [9.351, 5.788, 17.062], [6.492, 0.585, 16.69], [2.95, 2.027, 18.692], [9.422, 0.513, 12.53], [5.0, 0.981, 14.712], [10.054, 3.877, 17.36], [10.504, 4.498, 12.615], [5.996, 7.033, 18.483], [2.492, 3.938, 16.81], [3.331, 5.022, 15.433], [2.82, 9.676, 15.04], [6.651, -0.302, 18.842], [7.289, 9.974, 10.955], [1.406, 9.892, 20.562], [8.126, 7.905, 14.954], [7.284, 6.486, 16.294], [6.312, 7.296, 12.144], [4.722, 3.671, 14.567], [6.594, 2.94, 19.275], [6.962, 2.266, 15.348]]}, "run_times": ["melt and quench of 2 cells with the learned potential PET-MAD, 64 runs (170 atoms): 2,720 to 5,560 s each on 4 vCPUs (AMD EPYC, Intel Xeon).", "r²SCAN relaxation, 128 runs (170 atoms): 458 to 3,159 s each on 16 vCPUs (AMD EPYC, Intel Xeon).", "HSE06 single point, 4 runs (170 atoms): 828 to 1,350 s each on 16 vCPUs (AMD EPYC, Intel Xeon)."]}